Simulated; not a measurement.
{"formula": "Zn2SiO4", "space_group": "Pbca", "property": "elastic stiffness", "method": {"name": "r²SCAN, from the stresses under strains of about 1% with the atoms relaxed, at 0 K", "program": "dft", "known_error": "In our tests of r²SCAN on semiconductors and insulators without moments, the bulk modulus was typically 6% from the measured one (167 crystals), and the shear modulus 4%, mostly too high (57)."}, "notes": ["The constants are the independent ones, in Voigt's notation, with x along a and y in the plane of a and b.", "The first three moduli are a polycrystal's, as Hill's means of Reuss's and Voigt's bounds, and they give the sound speeds and the Debye temperature. The hydrostatic bulk modulus is a single crystal's, in the limit of zero pressure. The minimum conductivity is Cahill's estimate of what vibrations alone would carry in the same solid fully disordered, at high temperature, and isn't the crystal's.", "An elastically stable crystal can still have unstable vibrations.", "The remaining notes are on the crystal's structure and ground state.", "The measured crystal that matches it was made under high pressure, and may be only metastable at normal pressure.", "A real form can lie above another if it is made at high pressure or temperature. DFT can also misrank two forms, as r²SCAN puts rutile above anatase, and hcp Co above bcc.", "The gap in r²SCAN is typically 20 to 30% too narrow, by our tests."], "caution": "The crystal's structure or ground state is in some doubt; see the notes after the results.", "structure": {"cell": {"a": 6.108, "b": 10.905, "c": 9.678}, "sites": [["Zn", "8c", 0.0563, 0.1594, 0.185], ["Zn", "8c", 0.1539, 0.5634, 0.9193], ["Si", "8c", 0.1371, 0.6246, 0.6196], ["O", "8c", 0.0758, 0.1359, 0.9814], ["O", "8c", 0.0971, 0.5132, 0.7301], ["O", "8c", 0.1495, 0.0987, 0.5231], ["O", "8c", 0.1686, 0.7511, 0.2148]], "relaxed_in": "r²SCAN", "starting_structure": "a measured one from the Crystallography Open Database"}, "values": {"bulk_modulus_GPa": 121, "shear_modulus_GPa": 45.3, "young_modulus_GPa": 121, "poisson_ratio": 0.33, "elastically_stable": true, "elastic_constants_GPa": {"C11": 224, "C12": 83.5, "C13": 90.7, "C22": 216, "C23": 86.0, "C33": 147, "C44": 47.6, "C55": 43.3, "C66": 33.8}, "density_g_per_cm3": 4.59, "hydrostatic_bulk_modulus_GPa": 119, "bulk_modulus_bounds_GPa": [119, 123], "shear_modulus_bounds_GPa": [43.9, 46.7], "universal_anisotropy_index": 0.36, "bulk_over_shear_modulus": 2.67, "young_moduli_along_x_y_z_GPa": [162, 160, 95.5], "linear_compressibilities_along_x_y_z_per_TPa": [1.89, 2.16, 4.37], "longitudinal_sound_speed_km_per_s": 6.28, "transverse_sound_speed_km_per_s": 3.14, "mean_sound_speed_km_per_s": 3.52, "debye_temperature_K": 464, "minimum_lattice_thermal_conductivity_W_per_m_K": 1.4}, "measured": ["Measured on Zn2SiO4 (willemite, R-3): Debye temperature 815 K (298 K, calorimetric, effective value from room-temperature heat capacity).", "Measured on Zn2SiO4 (willemite, R-3): Debye temperature 815 K (298 K, calorimetric, effective value from heat capacity at room temperature).", "Measured on Zn2SiO4 (willemite, R-3): density 4 g/cm³ (specific gravity of mineral).", "Measured on Zn2SiO4 (willemite, R-3): density 3.9 g/cm³.", "Measured on Zn2SiO4 (willemite, R-3): density 4.17 g/cm³ (X-ray density from cell)."], "ground_state": {"method": "r²SCAN", "program": "dft", "energy_above_hull_meV_per_atom": 45, "magnetic_order": "none"}, "notes_on_the_results": {"notes": ["The remaining notes are on the crystal's structure and ground state.", "The crystal lies 45 meV per atom above another structure of this formula, a measured one (COD 9007627) in space group R-3."]}, "run_times": {"this_property": ["r²SCAN relaxation in a fixed cell for the elastic constants, 4 runs (56 atoms, 45 k-points, 5 steps): 42 to 47 s each on 16 vCPUs (AMD EPYC), summing to 3.0 min.", "r²SCAN relaxation in a fixed cell for the elastic constants (56 atoms, 45 k-points, 2 steps): 43 s on 4 vCPUs (Intel Xeon 6975P-C).", "r²SCAN relaxation in a fixed cell for the elastic constants, 2 runs (56 atoms, 45 k-points, 5 steps): 4 s each on one H100 GPU.", "Together these used 50 vCPU-minutes and 9 s of an H100."]}}